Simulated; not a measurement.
{"kind": "the pinning of a ferroelectric domain wall by a point defect", "material": "PbTiO₃", "phase": "the tetragonal perovskite (P4mm), whose non-polar parent is cubic", "condition": "a bulk crystal with a and b held at SrTiO₃'s measured lattice constant (doi:10.1007/s002690000103) and c relaxed, as in an epitaxial film", "wall": "180° wall on (100)", "defect": "a vacancy of O, with a charge of +2", "site": "at (0.5, 0.5, 0) of the non-polar parent's cell", "method": "Plane-wave PAW DFT at 0 K, with no applied field and no zero-point energy, in our DFT code, whose builds are named with the runs below. The main method is r²SCAN+rVV10, on whose forces the structures were relaxed. The periodic cell has 180 sites and two walls, and is 35 Å long. Its vectors are held at the clean cell's, midway through a step. The defect repeats every 7.8 Å along the wall, one to 65 Å², and every energy is for that area. A uniform background balances its charge, with no correction. Its images make a charged sheet, whose field can attract a wall that is more polarisable than a domain. One wall was put at 4 places, 3.9 Å apart. At each, the defect began on its own site, wherever the switching had carried that, and its diffusion wasn't searched. Deep in a domain the defect lies 9.8 Å or more from either wall. Each time DFT relaxed it, the learned potential PET-MAD then relaxed 11 shaken copies, and DFT tried the lowest other forms that it found, and those from the wall's other places, if any. A wall's stated distance leaves out any slide or lean of under a fifth of a step. At its lowest place, the host's moves and any empty site count from a clean cell whose wall lies only about there, which can shift them by 0.1 Å or more. A climbing elastic band joins each place to the next. It began on the clean wall's path, and on another too where PET-MAD found a lower one from other orders of the moving rows. The wall was held flat, so that all the rows of atoms in one plane reverse together, and PET-MAD proposed the band's steps. A wall that moves row by row meets lower barriers. The values in r²SCAN, PBEsol, LDA and HSE06 are single points on the main method's structures, which tend to agree better than separate relaxations would. In one test such points' barriers in the LDA and HSE06 changed by 15 mJ/m² with the cell's length, or about a fifth of a typical 180° wall's. Our DFT code's energies are on a shifted 3×3×1 k-mesh, where the relaxations and the images of the bands had 2×2×1, at a cutoff of 540 eV (510 in HSE06). Its search for lower electronic states was on for each of those points, which were closed shells, without spin.", "numerical_checks": "For 55 cases in AlN, GaN and ZnO, a cell of 1.5 or 2 times the area, with longer columns, changed 54 bindings by 0.012 eV on average (7% of their mean size, and 0.15 eV at most, though some under 0.04 eV rose by half or more), and one by 0.22 eV, or 46% (GaN's N vacancy with a charge of +3, which took another form in the wider cell). But the barrier through the defect, less the clean wall's, fell in 46 of the 47 that have one, on average by about 100% of its mean size, and in nine enough to change its sign. For three defects in PbTiO₃, at 2.25 times the area, those two changes were 27% and 87%. For six at HfO₂'s Pbca wall, at twice the area, they were 7% and 104%, and for a charged vacancy the second changed sign. At another of HfO₂'s (010) walls three bindings fell by 8 to 38%, most for a charged vacancy that had held the wall partway through a step. So barriers, and such bindings, hold only for the cell that is named. Other walls of fluorites, and the niobates, hadn't been compared so. In 16 cases VASP's bindings on the same structures differed by 4% on average. Three times as many shaken copies changed none of 15 defects in AlN, HfO₂ and PbTiO₃ by over 1 meV, but shakes can miss a lower form altogether. Only fluorites can have had such starts, and the method says if they did. ", "series": ["The 180° wall on (100), in PbTiO₃, a bulk crystal with a and b held at SrTiO₃'s measured lattice constant (doi:10.1007/s002690000103) and c relaxed, as in an epitaxial film, with a defect at (0.5, 0.5, 0) of the non-polar parent's cell, in a supercell of 180 sites, changing the defect", "The 180° wall on (100), in PbTiO₃, a bulk crystal with a and b held at SrTiO₃'s measured lattice constant (doi:10.1007/s002690000103) and c relaxed, as in an epitaxial film, with a vacancy of O, with a charge of +2, at (0.5, 0.5, 0) of the non-polar parent's cell, changing the cell's width"], "lab_check": "No measured barrier or binding energy was found, nor any directly measured wall energy, so those are unchecked. The check on walls' widths was missed. In the main method PbTiO₃'s 90° wall has a width 2ξ of 3.5 Å, against 10 to 15 Å imaged at room temperature (65 to 77% less), and its energy of 70 mJ/m² is 40% above an estimate from those images (both as quoted in arXiv:cond-mat/0109257). Its 180° wall on SrTiO₃'s lattice goes from −90% to +90% in 1.4 cells, against 2 to 3 (arXiv:2209.01912). BaTiO₃'s 90° wall couldn't be compared, since its unstrained tetragonal phase is unstable at 0 K. PbTiO₃'s c/a is 1.086 in the main method and 1.167 in plain r²SCAN, against 1.064 at room temperature (2 and 10% more; doi:10.1107/S2052520616005114). Fe paired with an oxygen vacancy pins walls more than Nb does, as the hardening of PZT suggests (PMC5458888).", "frame": "The wall lies in the xy plane, with the domain A above it and B below, and a step moves it upwards, so that B grows. From the non-polar parent, A's cations are shifted against its anions towards +x, and B's towards −x, and at a 90° wall both towards +z as well. A row is a line of atoms along x.", "meanings": "The binding energy is how far the lowest of the wall's places lies below the defect deep in the domain that it prefers. It's about zero or negative for a defect that repels the wall. The highest climb is the largest rise from any place to a later one as the wall passes, where steps beyond those calculated are taken to have the clean barrier.", "binding_energy_eV": {"r²SCAN+rVV10": 0.246, "r²SCAN": 0.252, "PBEsol": 0.222, "LDA": 0.252, "HSE06": 0.282}, "energy_deep_in_B_less_that_deep_in_A_eV": {"r²SCAN+rVV10": 0.002, "r²SCAN": 0.002, "PBEsol": 0.002, "LDA": 0.001, "HSE06": 0.003}, "clean_wall's_barrier_eV": {"r²SCAN+rVV10": 0.335, "r²SCAN": 0.349, "PBEsol": 0.336, "LDA": 0.379, "HSE06": 0.417}, "barrier_of_the_step_through_the_defect_upwards_and_downwards_eV": {"r²SCAN+rVV10": [0.193, 0.193], "r²SCAN": [0.202, 0.202], "PBEsol": [0.192, 0.192], "LDA": [0.228, 0.228], "HSE06": [0.252, 0.252]}, "highest_climb_to_pass_the_defect_upwards_and_downwards_eV": {"r²SCAN+rVV10": [0.583, 0.581], "r²SCAN": [0.603, 0.601], "PBEsol": [0.559, 0.558], "LDA": [0.632, 0.631], "HSE06": [0.702, 0.699]}, "agreement": "The methods agree on the sign of the defect's binding energy to the wall, and span 21% of the largest value. The methods agree on the sign of the barrier of the step through the defect, as the mean of its two directions, less the clean wall's, and span 14% of the largest value. The methods agree on the sign of the highest climb to pass the defect, in the harder direction, less the clean wall's barrier, and span 22% of the largest value.", "as_the_wall_passes": {"states": ["defect deep in A", "wall 5.9 Å below the defect", "top of band 1", "wall 2.0 Å below the defect", "top of band 2", "wall 2.0 Å above the defect", "top of band 3", "wall 5.9 Å above the defect", "defect deep in B"], "energies_eV": {"r²SCAN+rVV10": [0.0, -0.035, 0.24, -0.246, -0.053, -0.246, 0.241, -0.034, 0.002], "r²SCAN": [0.0, -0.036, 0.251, -0.252, -0.051, -0.252, 0.253, -0.035, 0.002], "PBEsol": [0.0, -0.031, 0.245, -0.222, -0.03, -0.222, 0.247, -0.031, 0.002], "LDA": [0.0, -0.038, 0.292, -0.252, -0.024, -0.252, 0.297, -0.037, 0.001], "HSE06": [0.0, -0.043, 0.32, -0.282, -0.03, -0.282, 0.324, -0.043, 0.003]}}, "in_r²SCAN+rVV10": {"clean_wall_energy_mJ_per_m2": 177, "single_domain": {"lattice_Å": {"a": 3.905, "c": 4.133}, "tensile_stress_GPa": {"a": 1.4, "c": 0.0}, "change_of_polarisation_as_the_wall_passes_by_Berry_phases_µC_per_cm2": 180.6}, "deep_in_A": {"a vacancy of O": {"distances_of_the_nearest_counter_ions_from_the_empty_site_Å": [2.24, 2.37, 2.87, 2.87, 2.87, 2.87]}, "furthest_move_of_a_host_atom": "Ti, by 0.47 Å"}, "deep_in_B": {"a vacancy of O": {"distances_of_the_nearest_counter_ions_from_the_empty_site_Å": [2.26, 2.36, 2.86, 2.87, 2.87, 2.87]}, "furthest_move_of_a_host_atom": "Ti, by 0.47 Å"}, "at_the_lowest_of_the_wall's_places": {"a vacancy of O": {"distances_of_the_nearest_counter_ions_from_the_empty_site_Å": [2.19, 2.42, 2.79, 2.84, 2.86, 2.9]}, "furthest_move_of_a_host_atom": "Pb, by 0.39 Å"}}, "from_the_last_filled_level_to_the_first_empty_one_on_the_k-mesh_deep_in_A_deep_in_B_and_at_the_lowest_place_eV": {"r²SCAN+rVV10": [2.45, 2.46, 2.4], "HSE06": [3.32, 3.33, 3.26], "with_the_walls_and_no_defect": {"r²SCAN+rVV10": 2.45, "HSE06": 3.34}}, "structure_in_r²SCAN+rVV10": {"about": "The atoms within 3.9 Å of the defect at the lowest of the wall's places, in Å from it.", "atoms": ["Ti -2.186 0.044 0.033", "Ti 2.423 0.044 0.014", "O -1.630 0.019 -1.821", "O -1.895 -1.894 0.040", "O -1.901 1.928 0.047", "O 1.941 0.015 1.916", "O -1.990 0.010 1.945", "O 2.053 -1.893 0.049", "Pb -0.120 -1.951 -1.995", "O 2.050 1.917 0.042", "Pb -0.125 2.029 -1.981", "Pb 0.443 -1.972 2.031", "O 2.188 0.003 -1.871", "Pb 0.444 2.035 2.018", "O 0.238 0.018 -3.881", "O 0.039 -3.888 0.062"]}, "notes_on_the_results": {"doubts": ["Deep in A the defect shifted 1 of the rows beside it by over a third of a reversal.", "Deep in B the defect shifted 1 of the rows beside it by over a third of a reversal."]}, "run_times": ["r²SCAN+rVV10 relaxation of the unit cell in our DFT code, with starts or steps proposed by the learned potential PET-MAD, and its Berry phases, 2 runs (5 atoms): 31 to 37 s each on 8 vCPUs (AMD EPYC).", "r²SCAN+rVV10 relaxations and elastic bands of a clean wall in our DFT code, with starts or steps proposed by the learned potential PET-MAD (45 atoms): 1,074 s on 8 vCPUs (AMD EPYC).", "r²SCAN+rVV10 single points in our DFT code, with a search for lower electronic states (45 atoms): 263 s on 8 vCPUs (AMD EPYC).", "r²SCAN+rVV10 relaxations and elastic bands of the clean wall in the defect's cell, in our DFT code, with starts or steps proposed by the learned potential PET-MAD (180 atoms): 1,959 s on 16 vCPUs (AMD EPYC).", "r²SCAN+rVV10 relaxations of the defect with the wall at one place, in our DFT code, with starts or steps proposed by the learned potential PET-MAD, 6 runs (179 atoms): 414 to 675 s each on 8 vCPUs (AMD EPYC).", "r²SCAN+rVV10 relaxations in our DFT code, where the defect's forms at the wall's places differed, from each other's (179 atoms): 2,640 s on 8 vCPUs (AMD EPYC).", "r²SCAN+rVV10 elastic bands of one step of the wall, in our DFT code, with starts or steps proposed by the learned potential PET-MAD, 3 runs (179 atoms): 1,570 to 2,007 s each on 8 vCPUs (AMD EPYC).", "r²SCAN+rVV10 single points in our DFT code, with a search for lower electronic states, 2 runs (179 to 180 atoms): 2,057 to 3,929 s each on 16 vCPUs (AMD EPYC, AMD EPYC 9755).", "r²SCAN single points in our DFT code, with a search for lower electronic states, 2 runs (179 to 180 atoms): 1,977 to 3,440 s each on 16 vCPUs (AMD EPYC, AMD EPYC 9755).", "PBEsol single points in our DFT code, with a search for lower electronic states, 2 runs (179 to 180 atoms): 1,201 to 1,325 s each on 16 vCPUs (Intel Xeon, Intel Xeon Platinum 8488C).", "LDA single points in our DFT code, with a search for lower electronic states, 2 runs (179 to 180 atoms): 327 to 1,138 s each on 16 vCPUs (AMD EPYC, AMD EPYC 9755).", "HSE06 single points in our DFT code, with a search for lower electronic states, 2 runs (179 to 180 atoms): 246 to 425 s each on one H100."]}